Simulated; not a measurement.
{"formula": "BaLa7Mg5Nb3O24", "space_group": "P1", "property": "effective masses", "method": {"name": "r²SCAN without spin–orbit coupling or phonons, as the bare bands' conductivity masses, averaged over each edge's carriers at 300 K", "program": "The DFT code and BoltzTraP2 26.3.1", "known_error": "We have no test on bands as narrow as its electrons', whose masses depend strongly on the functional, and whose real carriers often hop as small polarons, while in our tests the holes' masses of nine semiconductors were 13% off HSE06's."}, "notes": ["A carrier's mass is the harmonic mean over directions.", "The distance to the next band is the least at one k-point, among the states within 0.1 eV of the edge.", "Values are capped at 50 mₑ. A heavier mass is only rough, and the interpolation's noise can make it far too light.", "The calculated cell is nearly 4 copies of a smaller one. That folds the bands, so the next band can be the same one, brought from another wavevector.", "The remaining notes are on the crystal's structure and ground state.", "In a wide-gap oxide of Ti, V, Nb, Ta, Mo or W, the gap in r²SCAN is typically 0 to 15% below the measured edge of absorption, by our tests."], "caution": "Some of these results are doubtful; see the notes after them.", "values": {"electron_mass_mₑ": 9.2, "electron_masses_by_direction_mₑ": {"at 24° from the normal to the ac plane": 4.6, "at 47° from the normal to the ab plane": 17, "at 40° from c": 21}, "electron_density_of_states_mass_mₑ": 10, "effective_density_of_conduction_states_at_300_K_per_cm3": 7.9e+20, "distance_to_the_next_conduction_band_eV": 0.02, "hole_mass_mₑ": 2.8, "hole_masses_by_direction_mₑ": {"along a": 0.97, "along c": 20, "normal to the ac plane": "over 50"}, "hole_density_of_states_mass_mₑ": 5.3, "effective_density_of_valence_states_at_300_K_per_cm3": 3e+20, "distance_to_the_next_valence_band_eV": 0.11}, "structure": {"cell": {"a": 5.646, "b": 9.766, "c": 9.802, "alpha": 80.53, "beta": 90.28, "gamma": 73.21}, "sites": [["Ba", "1a", 0.0025, -0.0006, -0.0027], ["La", "1a", 0.1539, 0.7332, 0.3842], ["La", "1a", 0.2388, 0.5088, 0.7357], ["La", "1a", 0.3831, 0.2548, 0.1098], ["La", "1a", 0.5087, 0.9807, 0.5026], ["La", "1a", 0.6344, 0.7404, 0.8472], ["La", "1a", 0.7544, 0.5111, 0.2588], ["La", "1a", 0.8674, 0.2749, 0.6103], ["Mg", "1a", 0.0638, 0.88, 0.6801], ["Mg", "1a", 0.3224, 0.3717, 0.4314], ["Mg", "1a", 0.5661, 0.8738, 0.184], ["Mg", "1a", 0.6928, 0.6265, 0.5548], ["Mg", "1a", 0.8145, 0.378, 0.9304], ["Nb", "1a", 0.1929, 0.6258, 0.0575], ["Nb", "1a", 0.4378, 0.1241, 0.804], ["Nb", "1a", 0.9441, 0.1268, 0.3094], ["O", "1a", 0.0257, 0.039, 0.506], ["O", "1a", 0.088, 0.7262, 0.8639], ["O", "1a", 0.1754, 0.248, 0.3195], ["O", "1a", 0.1652, 0.2731, 0.8732], ["O", "1a", 0.2321, 1.0025, 0.7757], ["O", "1a", 0.2196, -0.0212, 0.2523], ["O", "1a", 0.3526, 0.2205, 0.6086], ["O", "1a", 0.309, 0.5171, 0.2475], ["O", "1a", 0.4085, 0.7763, 0.6286], ["O", "1a", 0.4277, 0.7397, 0.0703], ["O", "1a", 0.4562, 0.4798, 0.9757], ["O", "1a", 0.4592, 0.4993, 0.5378], ["O", "1a", 0.5114, 0.0314, 0.0046], ["O", "1a", 0.5819, 0.7273, 0.3562], ["O", "1a", 0.6568, 0.2514, 0.8225], ["O", "1a", 0.6799, 0.2789, 0.3823], ["O", "1a", 0.7169, 0.9762, 0.7409], ["O", "1a", 0.7119, 1.0118, 0.2866], ["O", "1a", 0.8343, 0.2365, 0.1179], ["O", "1a", 0.7992, 0.5249, 0.7561], ["O", "1a", 0.9156, 0.7586, 0.5751], ["O", "1a", 0.9255, 0.7557, 0.143], ["O", "1a", 0.9751, 0.4771, 0.4794], ["O", "1a", 0.9764, 0.4982, 0.0427]], "relaxed_in": "r²SCAN", "starting_structure": "a calculated one from the Materials Project"}, "ground_state": {"method": "r²SCAN", "program": "dft", "energy_above_hull_meV_per_atom": 14, "magnetic_order": "none"}, "notes_on_the_results": {"notes": ["Holes: 0.97 mₑ along a, 20.0 along c and 230 normal to the ac plane, with a harmonic mean of 2.78. Their density-of-states mass, with all bands and valleys, is 5.25 mₑ. At the edge's own wavevector, the next band lies 0.20 eV lower. Among the states within 0.1 eV of the edge, that vertical distance falls to about 0.11 eV.", "A check of the slopes at some points suggests that the interpolation makes the electrons about 9% too heavy."]}, "run_times": {"this_property": ["r²SCAN single point with band energies, 5 runs (40 atoms, 16 k-points): from 52 s (bands at 61 k-points) to 6.7 min (bands at 320 k-points) on 16 vCPUs (AMD EPYC), summing to 23 min.", "BoltzTraP2, band interpolation and Boltzmann transport (40 atoms, 13 bands, 580 irreducible k-points): 7 s on 4 vCPUs (AMD EPYC).", "Together these used 6.3 vCPU-hours."]}}